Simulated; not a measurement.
{"formula": "Y2ZnIn3", "space_group": "Fmmm", "property": "plasma frequency and Fermi velocity", "method": {"name": "r²SCAN", "program": "The DFT code and BoltzTraP2 26.3.1", "known_error": "In our tests on 28 metals, its plasma frequencies missed the measured ones by 13% in the median and were mostly too high, most of all in the magnets Fe and FeSn, at 1.7 and 2.6 times the measured."}, "notes": ["BoltzTraP2 interpolated the bands from 861 irreducible k-points. The sums over the Fermi surface are at 300 K, without spin–orbit coupling. The plasma frequency is Drude's, unscreened. All electrons are taken to have one mean free path λ, which isn't calculated. Correlations that make electrons heavier are left out."], "values": {"plasma_frequency_eV": 4.05, "rms_fermi_velocity_1e5_m_per_s": 5.77, "resistivity_times_mean_free_path_1e-16_ohm_m2": 18.5, "lowest_plasma_frequency_eV": 3.97, "highest_plasma_frequency_eV": 4.17, "resistivity_times_mean_free_path_along_best_axis_1e-16_ohm_m2": 17.4, "resistivity_times_mean_free_path_along_worst_axis_1e-16_ohm_m2": 19.9}, "structure": {"cell": {"a": 7.282, "b": 9.525, "c": 16.504}, "sites": [["Y", "8f", 0.25, 0.25, 0.25], ["Y", "8g", 0.2503, 0, 0], ["Zn", "8i", 0, 0, 0.167], ["In", "8i", 0, 0, 0.3279], ["In", "16m", 0, 0.2425, 0.086]], "relaxed_in": "r²SCAN", "starting_structure": "a calculated one from the Alexandria database"}, "ground_state": {"method": "r²SCAN", "program": "dft", "energy_above_hull_meV_per_atom": 43, "magnetic_order": "none"}, "notes_on_the_results": {"notes": ["The plasma frequency is 4.17 eV along a, 4.01 along b and 3.97 along c, with a root mean square of 4.05. On their own k-mesh, these sums have 0.45 states per eV and atom at the Fermi level.", "The resistivity times λ is 17.4 × 10⁻¹⁶ Ω m² along a, 18.4 along b and 19.9 along c, with a harmonic mean of 18.5."]}, "run_times": {"this_property": ["r²SCAN single point with band energies, 7 runs (12 atoms, 189 k-points): from 8 s (bands at 56 k-points) to 44 s (bands at 861 k-points) on 16 vCPUs, summing to 3.0 min.", "BoltzTraP2, band interpolation and Boltzmann transport, 4 runs (12 atoms, 6 bands): from 3 s (56 irreducible k-points) to 7 s (861 irreducible k-points) on 4 vCPUs (Intel Xeon), summing to 20 s.", "Together these used 49 vCPU-minutes."]}}